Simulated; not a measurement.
{"formula": "PtSe2", "space_group": "P-3m1", "property": "the band gap in LAK, TASK, mTASK or HLE17, semilocal stand-ins for a hybrid", "method": {"name": "a meta-GGA made for gaps, starting from the crystal as relaxed in r²SCAN+rVV10", "program": "VASP 6.6.1", "settings": {"functional": "LAK"}, "run_in": "LAK", "in_general": "Each meta-GGA is self-consistent on the ground state's structure and magnetic order, without spin–orbit coupling. In our tests against measured gaps, mean errors for s–p semiconductors and wide-gap insulators were: TASK +0.1 and −0.5 eV, mTASK +0.4 and +0.5, LAK −0.2 and −2.4, HLE17 −0.3 and −1.7, and r²SCAN −0.6 and −2.5. All were low for oxides with empty d shells, and TASK averaged −0.7 in oxides and fluorides. VASP gives the levels, and our own scripts find the band edges. Any check in GPAW calls Libxc through a wrapper of our own for LAK and HLE17, and makes some of its PAW files afresh."}, "structure": {"cell": {"a": 3.729, "c": 5.271}, "sites": [["Pt", "1a", 0, 0, 0], ["Se", "2d", "1/3", "2/3", 0.2464]], "relaxed_in": "r²SCAN+rVV10", "starting_structure": "a measured one from the Crystallography Open Database"}, "values": {"band_gap_in_LAK_in_eV": 0, "excess_of_the_least_direct_gap_over_the_band_gap_in_LAK_in_eV": null}, "notes_on_the_results": {"notes": ["Band gap in LAK, by VASP, on the structure that r²SCAN+rVV10 gave: none, as the valence and conduction bands overlap, by at least 0.05 eV. The valence bands' top is at Γ, and the conduction bands' bottom at a point near k = (0, 0.29, 0.3). Here k is in the reciprocal axes of the conventional cell.", "Band gap in r²SCAN+rVV10 itself, by our DFT code in the ground state: none, as the valence and conduction bands overlap, by at least 0.22 eV. The valence bands' top is at Γ, and the conduction bands' bottom at a point near k = (0, 0.29, 0.3)."]}, "run_times": {"this_calculation": ["VASP, LAK ground state and band-edge search (3 atoms, 450 k-points): 3.5 min on 16 vCPUs (AMD EPYC)."]}}